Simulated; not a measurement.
{"formula": "Ge3TeSe2", "space_group": "P3m1", "property": "point defect", "of": {"defect": "interstitial H"}, "method": {"name": "r²SCAN+rVV10 supercell at one k-point, searched from several starting structures in PBEsol, corrected for its size, and set against HSE06's band edges", "program": "VASP 6.6.1, with our DFT code for the band edges and the permittivity, and pydefect 0.10.1 for the correction", "known_error": "Hydrogen's levels were 0.07 eV from measured ones on average in eight semiconductors; formation energies were 0.5 eV off for Schottky and Frenkel pairs, nearly all in halides, and a like calculation of neutral oxygen vacancies was 0.8 eV off."}, "notes": ["Charges from +1 to −1 were calculated, in a supercell of 54 atoms whose images lie 12.0 Å apart. There, at one mean-value k-point, away from Γ, VASP relaxed 14 defect structures with PBEsol, and then, with r²SCAN+rVV10, the best at each charge that the defect held. A relaxation stops, often at its first step in the second functional, once it is predicted to gain under 4 meV more in the first or 8 meV in the second, and that gain is counted. One that runs out of steps may have up to 50 meV left. The size correction (after Kumagai and Oba) uses a static permittivity of 35 to 99 by axis.", "H₂ is taken as no richer than at 1000 K and 1 bar, and all else is at 0 K.", "Only its likeliest places were calculated, so a lower one may have been missed. Only the nearest neighbours are listed, so longer bonds may be left out.", "The remaining notes are on the crystal's structure and ground state.", "Without spin–orbit coupling, a narrow gap in r²SCAN+rVV10 of a compound of Sb, Te, Hg or Tl can be too wide as well as too narrow.", "With spin–orbit coupling a gap in r²SCAN+rVV10 is usually too narrow, so it needn't be nearer the real one than the gap without."], "values": {"host_band_gap_eV": 0.69, "stable_charges": [1, -1], "transition_levels": [{"charges": "+1/-1", "above_valence_band_eV": 0.38, "below_conduction_band_eV": 0.31}], "formation_energy_with_fermi_level_at_valence_band_top_eV": {"+1": 1.19, "0": 1.78, "-1": 1.95}, "formation_energy_with_fermi_level_in_mid_gap_eV": 1.54, "growth_for_these_energies": {"favours_the_defect": "most", "chemical_potentials_from_elements_at_0_K_eV": {"H": -0.71}, "in_equilibrium_with": ["H₂ gas at 1000 K and 1 bar"]}, "capture_of_a_carrier": {"charge_before": 0, "captures": "electron", "zero_phonon_line_eV": 0.52, "relaxation_energy_eV": 0.46, "mean_phonon_energy_meV": null, "huang_rhys_factor": null, "classical_barrier_to_nonradiative_capture_eV": null, "emission_peak_if_radiative_eV": null, "emission_width_at_300_K_eV": null}}, "structure": {"cell": {"a": 4.007, "c": 10.456}, "sites": [["Ge", "1a", 0, 0, 0], ["Ge", "1b", "1/3", "2/3", 0.323], ["Ge", "1c", "2/3", "1/3", 0.6801], ["Te", "1a", 0, 0, 0.4702], ["Se", "1b", "1/3", "2/3", 0.8038], ["Se", "1c", "2/3", "1/3", 0.1246]], "relaxed_in": "r²SCAN+rVV10", "starting_structure": "a calculated one from the Open Quantum Materials Database"}, "ground_state": {"method": "r²SCAN+rVV10", "program": "our DFT code", "energy_above_hull_meV_per_atom": 55, "magnetic_order": "none"}, "notes_on_the_results": {"notes": ["Aligned by the mean electrostatic potential, HSE06's valence-band top lies 0.06 eV below r²SCAN+rVV10's, and its conduction-band bottom 0.09 eV above r²SCAN+rVV10's, whose gap is 0.54 eV with the supercell's settings. These values leave out spin–orbit coupling, which narrows the ground state's gap by 0.12 eV. Unless it is said below, a deep level stays put while those edges move, so its depth changes by that edge's shift.", "The level (+1/−1) takes more than one electron at once (negative U), and there the charge 0 lies 0.21 eV higher.", "At a charge of +1, it has 1 Ge at 1.56 Å. At a charge of −1, it has 1 Ge at 1.63 Å.", "At a charge of 0 the defect can capture an electron from the conduction-band bottom, which frees 0.52 eV. The atoms then rearrange, by 12.7 amu^½ Å in mass-weighted distance, and give 0.46 eV to phonons, so the emission peaks at 0.06 eV. Of that relaxation, 0.03 eV is the correction for the cell's size, mostly for the ions' polarisation beyond it. The motion and its forces are only those within the cell. An atom moves by 1.5 Å or more, so that distance is too long if a like site lies nearer. By the forces that set off that motion, the phonons' mean energy is 14 meV, and so the Huang–Rhys factor is 33. That makes the band 0.19 eV wide at half its height in the cold, and 0.37 eV at 300 K. The two states' parabolas cross 0.00 eV up, which is the classical barrier to capture without light. Any error in HSE06's gap passes into these energies. This capture is at the level (0/−1), 0.17 eV above the valence-band top and 0.52 eV below the conduction-band bottom. That isn't among the levels above, since the state at a charge of 0 misses being stable by 0.21 eV where it comes nearest. In that state, with one unpaired electron and 51% of the atoms' spin on one Ge and three Se, it has 1 Ge at 1.57 Å, and one Ge atom has moved 0.9 Å away from it. One pair of parabolas doesn't describe so long a move, so the phonons' energy, the Huang–Rhys factor and the barrier can't be trusted. By these energies so much of what the capture frees goes to phonons that it would hardly give light, so its peak and width are only for information. In our tests in GaN, this method's emission peaks were 0.15 to 0.9 eV too low."]}, "run_times": {"this_property": ["Our DFT code, r²SCAN single point, 2 runs (6 atoms): 5 s (72 k-points) and 8 s (243 k-points) on 4 vCPUs.", "Our DFT code, r²SCAN single point with band energies (6 atoms, 192 k-points, bands at 124 k-points): 11 s on 16 vCPUs (Intel Xeon).", "Our DFT code, r²SCAN single point with band energies, 2 runs (6 atoms, 192 k-points): 6 s (bands at 15 k-points) and 14 s (bands at 39 k-points) on 4 vCPUs.", "Our DFT code, HSE06 single point with band energies, 2 runs (6 atoms, 144 k-points): 58 s (bands at 1 k-point) and 1.9 min (bands at 5 k-points) on 16 vCPUs.", "Our DFT code, r²SCAN single point with band energies (6 atoms, 144 k-points, bands at 4 k-points): 9 s on 4 vCPUs (Intel Xeon Platinum 8488C).", "Our DFT code, r²SCAN DFPT Γ-point phonons, permittivity and Born charges with their ground state (6 atoms, 243 k-points, 1,125-point k-mesh for the density and further k-points of its own for the field's response): 12 min on 4 vCPUs (Intel Xeon Platinum 8488C).", "pydefect, finite-size charge corrections, 16 runs: 2 to 3 s each on 4 vCPUs (AMD EPYC), summing to 40 s.", "Its runs, timed or not, include those on the perfect crystal, and any on an element, but not those behind its hull of competing phases."]}}